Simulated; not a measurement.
{"material": "La(111) on Hf-ended SrHfO₃(010) (orthorhombic perovskite structure)", "family": "metal films on oxides and halides", "design": {"metal": "La(111)", "substrate": "SrHfO3(010):Hf"}, "interface": "La(111) on Hf-ended SrHfO₃(010) (orthorhombic perovskite structure)", "metal_structure": "fcc", "model": "A clean film on a clean face, at 0 K. It is strained to a common cell with at least six of its atoms to a layer, and never to a smaller one or a multiple of that, even where the two lattices match, so it usually meets the face at many different sites. The work of adhesion is the work to part them, or twice the metal's surface energy if that is less. The contact angle follows from it by the Young–Dupré equation.", "method": "r²SCAN+rVV10 with PAW at 450 eV, in the DFT code. The learned potential PET-MAD searched for the face's reconstruction and the film's placing, and DFT relaxed the lowest that it found, with the ceramic's lower half held and the film's outer layers rigid. There is no dipole correction. Each material's crystal and surface energy, and an insulator's band edges, were calculated once beforehand, and aren't among this design's timed runs.", "check_against_measurements": {"summary": "The work of adhesion was compared with published wetting, mostly read at second hand (Harding 1970, Ogino 1973, Li 1992, Gladkikh 2015, and others). Nearly all is of liquid drops, whose works were divided by 0.78, the median ratio of the liquids' measured tensions to the calculated surface energies. On 46 pairs, changes were 0.73 J/m² off, against 0.84 for predicting none, but changes of substrate alone were no better than predicting none, and Fe, Co and Ni on silica came out about 1 J/m² too low. So the least change is supported only for a change of metal. A single contact angle, fitted to all pairs, does better, at 0.60. Pairs that reacted in the laboratory were left out, though some are allowed here, such as Ti on MgO. The angle was not scored, and the height and the barrier are unchecked. Three pairs that were found later, on Y₂O₃ and BaTiO₃, were missed by 0.4 to 0.6 J/m², and leave those figures nearly as they are. Only 16 of the listed crystals were compared, so the rest are unchecked, as are films of Sb, Bi and compounds.", "properties": {"work of adhesion": {"bar": "missed, with an error in a change of 0.73 J/m² where at most 0.45 was allowed, and 73% of signs right where 80% were needed", "least_change_taken_as_resolved": "0.8 J/m²"}}, "failed": {"a work of adhesion's change between two substrates": "an error in a change of 0.68 J/m², against a bar of 0.45 and 0.60 for predicting no change"}}, "known_limit": "The work to part is the strained film's, while the metal's surface energy is the unstrained one. The contact angle, the cap on the work of adhesion and any interface energy therefore mix the two, and may be biased where the strain changes the film's area by over 5%, as it does in this cell. The size of that bias wasn't calculated.", "warnings": ["This face's ending names its highest atoms, or an ionic crystal's highest cation, which needn't make up its whole outer plane.", "To fit the cell, the film is strained by over 7% in one direction, far more than a thick film would hold. The work to part is that strained film's, while the metal's surface energy, which sets the contact angle and caps the work of adhesion, is the unstrained one."], "caution": "Some of these results are doubtful; see the notes after them.", "work_of_adhesion_J_per_m2": 1.7, "work_to_part_J_per_m2": 1.79, "work_to_part_before_sides_relax_J_per_m2": 2.72, "work_to_part_by_PET_MAD_J_per_m2": 1.42, "contact_angle_degrees": 0, "metal_surface_energy_J_per_m2": 0.85, "ceramic_surface_energy_mean_of_both_faces_J_per_m2": 1.52, "first_layer_above_highest_ceramic_atom_angstrom": 2.29, "first_layer_to_nearest_ceramic_atom": {"La–Sr": {"least_angstrom": 4.17, "mean_angstrom": 4.79}, "La–O": {"least_angstrom": 2.55, "mean_angstrom": 3.12}, "La–Hf": {"least_angstrom": 3.32, "mean_angstrom": 3.56}}, "in_the_top_angstrom_of_a_cell_of_the_bare_face": "4 O and 2 Hf", "area_angstrom2": 66.5, "film_principal_strains": [0.0371, -0.0976], "angle_as_laid_between_film_shortest_in_plane_bond_and_face_shortest_repeat_degrees": 0.0, "k_mesh": [5, 2, 1], "electron_barrier_with_HSE06_edges_eV": 1.16, "ceramic_HSE06_gap_on_its_mesh_eV": 5.88, "barrier_range_over_the_middle_atoms_eV": 0.27, "barrier_definition": "The bulk's HSE06 conduction edge, lined up on the electrostatic potential at the slab's middle atoms, less the slab's r²SCAN+rVV10 Fermi level. The range is the span of those atoms' line-ups. That span is between single sites of a thin, relaxed slab, and isn't the mean's error. In 173 test designs the innermost atoms alone moved the mean by at most about 0.25 eV.", "bulk_HSE06_and_r2SCAN_edges_seconds_on_16_CPUs": 79, "crystals": ["SrHfO₃ is indexed in Pnma, with a = 5.781 Å, b = 8.139 Å, c = 5.754 Å, as DFT relaxed it. It started from the Materials Project's entry mp-3378, which PET-MAD relaxed first."], "structure_relaxed_by_PET_MAD": {"cell_angstrom": [[0.0, 5.781, 0.0], [-11.507, 0.0, 0.0], [0.0, 0.0, 28.922]], "elements": ["Sr", "Sr", "Sr", "Sr", "O", "O", "O", "O", "O", "O", "O", "O", "Hf", "Hf", "Hf", "Hf", "O", "O", "O", "O", "Sr", "Sr", "Sr", "Sr", "O", "O", "O", "O", "O", "O", "O", "O", "Hf", "Hf", "Hf", "Hf", "O", "O", "O", "O", "La", "La", "La", "La", "La", "La", "La", "La", "La", "La", "La", "La", "La", "La", "La", "La", "La", "La", "La", "La", "La", "La", "La", "La"], "positions_angstrom": [[-5.853, 5.559, 5.641], [-0.099, 5.559, 5.641], [-2.777, 2.668, 5.642], [-8.531, 2.668, 5.642], [-0.382, 3.041, 5.5], [-6.136, 3.041, 5.5], [-2.494, 0.15, 5.5], [-8.248, 0.15, 5.5], [-4.088, 4.096, 7.228], [-9.842, 4.096, 7.228], [-4.542, 1.206, 7.228], [-10.296, 1.206, 7.228], [-2.884, 5.756, 7.483], [-8.638, 5.756, 7.483], [-5.747, 2.865, 7.483], [-11.5, 2.865, 7.483], [-1.251, 4.524, 7.822], [-7.004, 4.524, 7.822], [-1.626, 1.633, 7.822], [-7.38, 1.633, 7.822], [-2.903, 2.856, 9.569], [-8.618, 3.056, 9.555], [-0.005, 0.165, 9.559], [-5.724, -0.035, 9.571], [-3.254, 5.879, 9.601], [-9.027, 5.656, 9.606], [-5.376, 2.989, 9.601], [-11.104, 2.769, 9.605], [-1.423, 1.464, 11.612], [-7.196, 1.465, 10.88], [-1.432, 4.355, 10.878], [-7.2, 4.358, 11.624], [-5.827, 2.74, 11.6], [-11.557, 3.099, 11.593], [-2.799, -0.152, 11.597], [-8.576, 0.208, 11.594], [-4.454, 1.175, 11.893], [-9.891, 1.809, 11.932], [-4.172, 4.061, 11.89], [-10.244, 4.698, 11.935], [-12.956, 10.059, 15.194], [-11.188, 6.382, 13.791], [-16.95, 11.053, 13.737], [-14.68, 8.165, 13.735], [-20.445, 9.271, 13.786], [-18.688, 7.158, 15.198], [-12.927, 7.72, 17.284], [-10.734, 10.91, 17.402], [-16.559, 8.149, 17.101], [-15.092, 11.036, 17.102], [-20.935, 8.027, 17.414], [-18.738, 10.606, 17.275], [-12.9, 10.402, 20.402], [-10.982, 7.512, 20.402], [-16.736, 10.402, 20.402], [-14.818, 7.512, 20.402], [-20.572, 10.402, 20.402], [-18.654, 7.512, 20.402], [-12.9, 12.329, 23.422], [-10.982, 9.439, 23.422], [-16.736, 12.329, 23.422], [-14.818, 9.439, 23.422], [-20.572, 12.329, 23.422], [-18.654, 9.439, 23.422]]}, "structure_relaxed_by_DFT": {"cell_angstrom": [[0.0, 5.781, 0.0], [-11.507, 0.0, 0.0], [0.0, 0.0, 28.922]], "elements": ["Sr", "Sr", "Sr", "Sr", "O", "O", "O", "O", "O", "O", "O", "O", "Hf", "Hf", "Hf", "Hf", "O", "O", "O", "O", "Sr", "Sr", "Sr", "Sr", "O", "O", "O", "O", "O", "O", "O", "O", "Hf", "Hf", "Hf", "Hf", "O", "O", "O", "O", "La", "La", "La", "La", "La", "La", "La", "La", "La", "La", "La", "La", "La", "La", "La", "La", "La", "La", "La", "La", "La", "La", "La", "La"], "positions_angstrom": [[-5.853, 5.559, 5.641], [-0.099, 5.559, 5.641], [-2.777, 2.668, 5.642], [-8.531, 2.668, 5.642], [-0.382, 3.041, 5.5], [-6.136, 3.041, 5.5], [-2.494, 0.15, 5.5], [-8.248, 0.15, 5.5], [-4.088, 4.096, 7.228], [-9.842, 4.096, 7.228], [-4.542, 1.206, 7.228], [-10.296, 1.206, 7.228], [-2.884, 5.756, 7.483], [-8.638, 5.756, 7.483], [-5.747, 2.865, 7.483], [-11.5, 2.865, 7.483], [-1.251, 4.524, 7.822], [-7.004, 4.524, 7.822], [-1.626, 1.633, 7.822], [-7.38, 1.633, 7.822], [-2.908, 2.862, 9.566], [-8.604, 3.063, 9.542], [-0.025, 0.173, 9.54], [-5.721, -0.029, 9.566], [-3.261, 5.894, 9.577], [-9.056, 5.663, 9.585], [-5.368, 3.005, 9.577], [-11.081, 2.77, 9.585], [-1.423, 1.481, 11.563], [-7.195, 1.476, 10.882], [-1.431, 4.367, 10.881], [-7.206, 4.372, 11.562], [-5.818, 2.76, 11.586], [-11.55, 3.105, 11.565], [-2.807, -0.131, 11.585], [-8.584, 0.215, 11.563], [-4.44, 1.218, 11.845], [-9.9, 1.789, 11.916], [-4.186, 4.107, 11.845], [-10.233, 4.68, 11.916], [-13.017, 10.132, 15.165], [-11.223, 6.397, 13.754], [-16.967, 11.082, 13.7], [-14.664, 8.192, 13.7], [-20.413, 9.288, 13.75], [-18.6, 7.262, 15.168], [-12.824, 7.916, 17.407], [-10.718, 10.975, 17.48], [-16.546, 8.317, 17.194], [-15.051, 11.205, 17.19], [-20.857, 8.086, 17.433], [-18.753, 10.81, 17.41], [-12.933, 10.283, 20.396], [-11.015, 7.392, 20.396], [-16.769, 10.283, 20.396], [-14.851, 7.392, 20.396], [-20.605, 10.283, 20.396], [-18.687, 7.392, 20.396], [-12.933, 12.21, 23.416], [-11.015, 9.319, 23.416], [-16.769, 12.21, 23.416], [-14.851, 9.319, 23.416], [-20.605, 12.21, 23.416], [-18.687, 9.319, 23.416]]}, "work_of_adhesion_is_capped": "The calculated work to part is larger than the metal's own work of cohesion, so the work of adhesion is the latter. The work to part is the interface's, and a margin of under about 0.1 J/m² doesn't settle which would break first.", "notes_on_the_results": {"warnings": ["The first layer's atoms have moved sideways against one another by 0.8 Å in rms, so that layer has turned or rearranged under the rest of the film, and the results are for that structure. In PET-MAD this placing takes 1.42 J/m² to part, against a median of 1.56 for all 16."]}, "run_times": ["search of a film's placings with PET-MAD (64 atoms): 86 s on 16 vCPUs (Intel Xeon).", "r²SCAN+rVV10 relaxation of a slab, 5 runs (24 to 64 atoms): 63 to 398 s each on 16 vCPUs (AMD EPYC, Intel Xeon).", "r²SCAN+rVV10 levels of a slab (64 atoms): 65 s on 16 vCPUs (AMD EPYC)."]}